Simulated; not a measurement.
{"formula": "CsAc2F7", "space_group": "Cmmm", "property": "electric field gradients and quadrupole couplings", "method": {"name": "r²SCAN", "program": "dft", "known_error": "In our tests on 74 crystals, 83 quadrupole couplings of various elements lay typically 10% from the measured ones, and within 25% four times in five, though small ones can be far off."}, "notes": ["The gradients are for atoms at rest. Vzz is the tensor's principal value of largest size. A coupling is the size of eQVzz/h, for the isotope's tabulated quadrupole moment Q (Stone, IAEA, INDC(NDS)-0833, 2021). A site's number counts its element's sites in the structure's order.", "We haven't compared a gradient at Ac with measurement, so the known error doesn't cover it.", "The values leave out spin–orbit coupling.", "The remaining notes are on the crystal's structure and ground state.", "The gap of a halide in r²SCAN is typically 25 to 35% too narrow, by our tests.", "With spin–orbit coupling a gap in r²SCAN is usually too narrow, so it needn't be nearer the real one than the gap without."], "caution": "Some of these results are doubtful; see the notes after them.", "values": {"sites": {"Cs": {"Vzz_1e21_V_per_m2": 6.54, "asymmetry": 0.85, "Vzz_axis": "along a", "isotope": "133Cs", "quadrupole_coupling_size_MHz": 0.543, "highest_NQR_line_MHz": 0.107}, "Ac": {"Vzz_1e21_V_per_m2": 17.0, "asymmetry": 0.26}, "F1": {"Vzz_1e21_V_per_m2": -2.6, "asymmetry": 0.1}, "F2": {"Vzz_1e21_V_per_m2": 1.01, "asymmetry": 0.47}, "F3": {"Vzz_1e21_V_per_m2": -1.0, "asymmetry": 0.25}}}, "structure": {"cell": {"a": 7.813, "b": 12.426, "c": 4.799}, "sites": [["Cs", "2a", 0, 0, 0], ["Ac", "4j", 0, 0.3051, 0.5], ["F", "2c", 0.5, 0, 0.5], ["F", "4i", 0, 0.2751, 0], ["F", "8q", 0.1908, 0.1446, 0.5]], "relaxed_in": "r²SCAN", "starting_structure": "a calculated one, made by putting other elements into a structure from the Materials Project or the Crystallography Open Database and relaxing it with the learned potential PET-OMat"}, "ground_state": {"method": "r²SCAN", "program": "dft", "energy_above_hull_meV_per_atom": 110, "magnetic_order": "none"}, "notes_on_the_results": {"notes": ["Where the asymmetry is near 1, Vzz's sign and axis say little."]}, "run_times": {"this_property": ["r²SCAN single point with electric field gradients (10 atoms, 150 k-points): 22 s on 4 vCPUs (Intel Xeon)."]}}